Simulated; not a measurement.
{"material": "amorphous SiO₂/largely crystalline HfO₂ with an oxide layer of 75% Ta and 25% Dy", "family": "dipole layers between amorphous silica and largely crystalline hafnia", "design": {"dopant": "Dy", "codopant": "Ta", "share": 75}, "added_cations_1e14_per_cm2": {"Dy": 1.81, "Ta": 5.44}, "method": "Learned potentials made this structure. NEP89 quenched the two films, and PET-MAD relaxed them, and then, with every mass set to 25 u, melted the middle of the stack at 5000 K, held it at 3200 K for 4.5 ps, cooled it to 1400 K in 9 ps and then to 100 K, and relaxed it. r²SCAN in our DFT code at 500 eV (PAW, Γ point, dipole correction) then relaxed it for up to 12 steps, towards 0.12 eV/Å. Atoms tagged 0 stayed where the potentials put them, and those tagged 2 moved as one body. The undoped stacks' and crystalline oxides' values were calculated beforehand in our DFT code, with the same PAW files. A threshold shift is the vacuum step of a blank, which is the same stack with a layer of HfO₂, less this stack's. The learned potential is poor for open 4f shells, so it melted Y in place of Dy, and only the DFT relaxation tells the two apart. There Dy is trivalent, with its 4f electrons held in the core, so their levels are left out of the gap.", "check_against_measurements": "This method missed its check: for six elements, differences between mean shifts were 0.32 V off, where 0.25 was allowed and predicting no change gives 0.44. That supports a large change's direction, and not its size. The other quantities are unchecked. Measured with Dy alone, in other stacks: about −0.25 V from a 1 nm cap, of which an unknown share reached the interface (Van Elshocht et al., Journal of Vacuum Science and Technology B 27, 209, 2009).", "limits": "There is no silicon channel, gate metal or fixed charge, and the layer was put at the interface by hand. The potentials have no explicit long-range electrostatics. PET-MAD's energies favour large dipoles more than r²SCAN's do, so it probably exaggerates differences between layers. The slab's free faces can set its gap. The melt's height is fixed by an assumed volume for each oxide, which the added thickness mostly repeats.", "note": "This is one small glass. Its step scatters from glass to glass by 0.6 to 1.2 V, depending on the layer, so only the mean of many is a prediction. A state's shares are as our DFT code divides it among the atoms, and another division would give other shares.", "caution": "Some of these results are doubtful; see the notes after them.", "zero_of_the_shifts": "The blank only adds HfO₂ to HfO₂, which should shift nothing, yet its vacuum step lies 0.26 ± 0.05 V from that of the stack with no layer, for an unknown cause. So the zero of these shifts is unsure by about that much, and those from the blank were mostly more negative than the measured ones. This layer's mean shift is negative from the blank and positive from the stack with no layer, so the calculation doesn't show which way it moves a threshold.", "threshold_shift_of_all_cells_V": {"mean": -0.129, "standard_error": 0.079, "cells": 127, "mean_from_the_stack_with_no_layer": 0.136}, "r2SCAN": {"vacuum_step_hafnia_less_silica_eV": -0.973, "slab_gap_eV": 3.345, "highest_filled_state_shares": {"O": 0.93, "Si": 0.0, "Hf": 0.06, "Ta": 0.0, "Dy": 0.01}, "lowest_empty_state_shares": {"O": 0.36, "Si": 0.01, "Hf": 0.04, "Ta": 0.59, "Dy": 0.01}, "threshold_shift_V": -0.954, "largest_force_left_eV_per_angstrom": 0.083, "dopants": {"Dy": {"effective_coordination_number": 4.77, "oxygen_bond_angstrom": 2.263, "share_of_its_oxygens_on_Si": 0.1, "share_of_its_oxygens_on_Hf": 0.6}, "Ta": {"effective_coordination_number": 5.06, "oxygen_bond_angstrom": 1.943, "share_of_its_oxygens_on_Si": 0.24, "share_of_its_oxygens_on_Hf": 0.44}}, "Si_O_Si_bridges": 43, "oxygens_on_one_Si": 10, "O_O_bonds": 0}, "structure_from_the_learned_potentials": {"cell_angstrom": [10.5, 10.5, 29.0], "elements": "O O O O Si O O Si Si Si O O Si O O O O Si Si O O O O O Si Si O Si O O O O O Si Si Si O Si Si Si Si O O O O O O Si O O O O O O O O O O Si Si Si O O Si O O Si O O O Si O O O O O Hf O O Hf O O O O Hf O O O O O O O Hf O Hf O Hf O O Hf O O Hf Hf Hf Hf O Hf Hf O O Hf O O Hf O O O O O O Hf Hf O Hf O O O O O Hf Hf Hf O O Hf O Hf O O Hf O O O Ta Dy O O O O Ta O O O O O O O O O Ta O O Ta O Ta Dy O Ta O", "tags": "10110100000110001001000101100101011111111000110110010101111011101001000121111222212212211111221112221112111221121212212121112112121222221221122211111111111111111111111111", "positions_angstrom": [[2.547, 6.841, 10.072], [8.428, 9.501, 7.161], [1.169, 2.624, 9.37], [4.253, 5.904, 12.058], [6.46, 1.243, 5.684], [8.762, 7.505, 11.754], [7.334, 5.438, 5.402], [0.918, 10.482, 6.199], [5.293, 10.36, 7.929], [8.407, 6.592, 5.86], [3.147, 2.494, 5.768], [8.368, 3.885, 16.212], [7.358, 7.946, 10.992], [2.041, 4.934, 5.738], [6.105, 4.55, 7.651], [6.341, 0.931, 7.277], [5.304, 10.376, 9.526], [0.314, 2.493, 8.011], [7.405, 8.448, 7.856], [1.734, 10.185, 9.94], [0.814, 1.424, 6.921], [8.409, 8.034, 5.029], [5.873, 8.886, 7.468], [4.768, 5.478, 9.581], [0.693, 5.272, 6.606], [5.323, 10.274, 11.144], [5.588, 1.273, 11.744], [3.574, 0.929, 5.813], [9.287, 2.164, 8.404], [5.219, 2.858, 9.607], [3.861, 0.274, 7.288], [3.814, 9.886, 11.584], [2.281, 0.068, 5.301], [0.514, 9.609, 9.023], [6.497, 6.937, 14.973], [3.535, 5.677, 10.605], [0.796, 6.632, 13.078], [1.084, 6.711, 9.355], [9.016, 1.418, 9.835], [7.699, 4.974, 17.183], [2.398, 0.165, 11.346], [7.872, 6.982, 7.352], [10.147, 10.115, 5.25], [5.003, 0.852, 5.015], [6.443, 9.169, 11.624], [0.276, 8.09, 9.474], [0.218, 3.897, 7.27], [6.171, 2.53, 10.891], [2.625, 1.764, 11.294], [9.927, 5.966, 5.834], [1.153, 6.205, 7.833], [6.569, 6.546, 11.118], [7.592, 0.254, 5.024], [1.516, 10.413, 12.694], [3.555, 4.084, 7.778], [7.492, 1.871, 10.197], [6.449, 5.864, 13.659], [6.076, 3.916, 11.846], [1.773, 3.064, 10.827], [6.264, 4.364, 6.02], [5.844, 5.54, 12.134], [9.664, 10.438, 9.46], [0.205, 5.73, 10.297], [4.898, 4.13, 8.692], [9.73, 1.763, 11.257], [6.743, 2.852, 5.57], [3.355, 4.049, 6.153], [2.81, 4.255, 10.56], [0.94, 9.397, 7.403], [4.732, 4.597, 5.464], [8.635, 9.6, 5.552], [7.588, 8.387, 9.462], [4.53, 9.416, 22.17], [2.264, 9.655, 15.417], [6.662, 4.265, 18.238], [8.704, 8.947, 17.792], [10.185, 6.032, 19.73], [7.298, 0.67, 23.93], [2.001, 9.414, 21.964], [0.758, 2.416, 23.552], [7.298, 7.672, 23.941], [5.862, 2.034, 19.275], [7.298, 4.165, 23.936], [4.855, 4.17, 23.978], [2.917, 3.458, 16.094], [4.855, 7.664, 23.981], [4.534, 2.418, 22.165], [3.45, 0.02, 19.917], [9.743, 2.743, 18.837], [6.287, 10.008, 18.601], [3.041, 3.9, 20.091], [1.078, 4.269, 15.682], [6.003, 2.417, 23.559], [9.777, 9.416, 22.173], [3.444, 8.117, 16.042], [5.028, 5.421, 19.738], [4.663, 3.612, 18.905], [4.856, 0.669, 23.981], [7.249, 5.925, 21.981], [6.002, 9.416, 23.562], [6.183, 1.443, 15.668], [3.275, 7.777, 20.282], [7.914, 2.391, 19.62], [0.753, 5.917, 23.555], [1.084, 2.663, 19.882], [1.498, 9.467, 19.969], [0.454, 7.809, 20.147], [3.415, 7.666, 22.45], [5.998, 5.917, 23.562], [0.358, 4.371, 20.529], [7.779, 1.559, 17.694], [8.662, 7.668, 22.463], [2.338, 6.657, 15.327], [7.248, 9.418, 21.977], [6.951, 5.95, 19.884], [4.532, 5.918, 22.162], [10.11, 4.17, 23.983], [8.171, 4.317, 20.396], [2.052, 7.67, 23.928], [1.632, 2.255, 17.91], [9.778, 5.92, 22.169], [2.978, 6.042, 19.168], [4.502, 8.99, 19.076], [8.383, 0.555, 20.32], [3.418, 4.168, 22.447], [3.905, 7.399, 17.848], [2.081, 1.592, 15.482], [2.005, 2.419, 21.964], [10.052, 9.326, 14.26], [2.052, 4.164, 23.921], [2.582, 0.537, 17.175], [3.42, 0.667, 22.447], [8.666, 4.169, 22.462], [10.111, 0.668, 23.981], [9.781, 2.42, 22.169], [0.757, 9.414, 23.554], [1.986, 9.331, 18.012], [8.668, 0.668, 22.459], [2.051, 0.664, 23.918], [7.692, 8.066, 15.122], [7.818, 9.21, 19.619], [2.002, 5.923, 21.968], [10.109, 7.665, 23.985], [7.254, 2.422, 21.975], [0.654, 5.933, 14.864], [9.926, 2.293, 16.741], [4.17, 2.107, 17.381], [10.164, 7.136, 15.978], [3.582, 4.69, 17.579], [8.496, 7.386, 20.346], [5.924, 1.053, 17.438], [10.254, 0.094, 16.309], [4.323, 3.742, 14.862], [0.83, 3.638, 12.0], [10.363, 1.845, 14.169], [4.398, 10.018, 17.108], [1.195, 5.893, 18.45], [9.78, 4.864, 13.785], [7.858, 2.538, 13.349], [0.675, 0.716, 20.144], [9.846, 5.931, 11.96], [5.1, 7.704, 15.075], [8.761, 4.455, 11.605], [9.539, 2.97, 12.746], [8.519, 5.908, 18.242], [9.269, 8.793, 15.987], [6.456, 3.377, 14.7], [6.146, 7.884, 19.731], [0.864, 0.196, 14.444], [6.745, 5.852, 16.169]]}, "structure_after_r2SCAN": {"cell_angstrom": [10.5, 10.5, 29.0], "elements": "O O O O Si O O Si Si Si O O Si O O O O Si Si O O O O O Si Si O Si O O O O O Si Si Si O Si Si Si Si O O O O O O Si O O O O O O O O O O Si Si Si O O Si O O Si O O O Si O O O O O Hf O O Hf O O O O Hf O O O O O O O Hf O Hf O Hf O O Hf O O Hf Hf Hf Hf O Hf Hf O O Hf O O Hf O O O O O O Hf Hf O Hf O O O O O Hf Hf Hf O O Hf O Hf O O Hf O O O Ta Dy O O O O Ta O O O O O O O O O Ta O O Ta O Ta Dy O Ta O", "tags": "10110100000110001001000101100101011111111000110110010101111011101001000121111222212212211111221112221112111221121212212121112112121222221221122211111111111111111111111111", "positions_angstrom": [[2.437, 6.696, 10.164], [8.428, 9.501, 7.161], [1.183, 2.579, 9.36], [4.195, 5.778, 12.093], [6.46, 1.243, 5.684], [8.662, 7.315, 11.682], [7.334, 5.438, 5.402], [0.918, 10.482, 6.199], [5.293, 10.36, 7.929], [8.407, 6.592, 5.86], [3.147, 2.494, 5.768], [7.767, 3.166, 15.727], [7.27, 7.826, 10.958], [2.041, 4.934, 5.738], [6.105, 4.55, 7.651], [6.341, 0.931, 7.277], [5.252, 10.343, 9.525], [0.314, 2.493, 8.011], [7.405, 8.448, 7.856], [1.779, 10.144, 9.781], [0.814, 1.424, 6.921], [8.409, 8.034, 5.029], [5.873, 8.886, 7.468], [4.672, 5.418, 9.621], [0.693, 5.272, 6.606], [5.258, 10.169, 11.132], [5.498, 1.194, 11.726], [3.574, 0.929, 5.813], [9.287, 2.164, 8.404], [5.238, 2.796, 9.522], [3.861, 0.274, 7.288], [3.748, 9.781, 11.57], [2.281, 0.068, 5.301], [0.503, 9.539, 8.983], [6.275, 6.535, 14.9], [3.445, 5.544, 10.67], [0.575, 6.233, 13.016], [1.015, 6.632, 9.372], [8.981, 1.301, 9.744], [7.212, 4.24, 16.793], [2.321, 0.006, 11.255], [7.872, 6.982, 7.352], [10.147, 10.115, 5.25], [5.003, 0.852, 5.015], [6.364, 9.057, 11.608], [0.262, 8.04, 9.49], [0.218, 3.897, 7.27], [6.165, 2.403, 10.812], [2.457, 1.607, 11.401], [9.927, 5.966, 5.834], [1.153, 6.205, 7.833], [6.46, 6.434, 11.035], [7.592, 0.254, 5.024], [1.26, 9.987, 12.373], [3.555, 4.084, 7.778], [7.431, 1.641, 10.112], [6.44, 5.644, 13.533], [5.986, 3.772, 11.762], [1.694, 2.94, 10.865], [6.264, 4.364, 6.02], [5.784, 5.392, 12.066], [9.641, 10.348, 9.36], [0.072, 5.602, 10.18], [4.898, 4.13, 8.692], [9.749, 1.616, 11.128], [6.743, 2.852, 5.57], [3.355, 4.049, 6.153], [2.784, 4.096, 10.667], [0.94, 9.397, 7.403], [4.732, 4.597, 5.464], [8.635, 9.6, 5.552], [7.551, 8.357, 9.463], [4.027, 8.554, 21.771], [1.83, 8.911, 15.007], [6.182, 3.495, 17.83], [8.535, 8.345, 17.652], [9.747, 5.16, 19.385], [6.796, -0.192, 23.531], [1.498, 8.552, 21.565], [0.256, 1.555, 23.153], [6.796, 6.81, 23.543], [5.439, 1.182, 18.858], [6.796, 3.303, 23.537], [4.353, 3.308, 23.58], [2.587, 2.747, 15.699], [4.352, 6.802, 23.582], [4.031, 1.557, 21.766], [2.997, -0.786, 19.594], [9.314, 1.928, 18.471], [5.895, 9.148, 18.112], [2.597, 3.05, 19.723], [0.714, 3.574, 15.383], [5.501, 1.555, 23.16], [9.274, 8.554, 21.774], [3.119, 7.497, 15.735], [4.569, 4.591, 19.383], [4.231, 2.772, 18.543], [4.354, -0.193, 23.582], [6.747, 5.063, 21.582], [5.5, 8.554, 23.163], [5.722, 0.517, 15.207], [2.796, 6.972, 19.884], [7.479, 1.555, 19.199], [0.251, 5.055, 23.156], [0.662, 1.855, 19.516], [1.041, 8.582, 19.563], [-0.008, 6.951, 19.767], [2.913, 6.805, 22.051], [5.495, 5.056, 23.163], [-0.134, 3.484, 20.217], [7.34, 0.801, 17.239], [8.16, 6.806, 22.064], [2.224, 5.845, 15.079], [6.746, 8.556, 21.578], [6.489, 5.119, 19.498], [4.03, 5.057, 21.763], [9.608, 3.309, 23.584], [7.668, 3.459, 19.998], [1.549, 6.808, 23.529], [1.243, 1.609, 17.521], [9.276, 5.058, 21.77], [2.588, 5.239, 18.751], [4.062, 8.209, 18.735], [7.897, -0.262, 19.94], [2.916, 3.306, 22.048], [3.534, 6.632, 17.486], [1.852, 0.88, 15.092], [1.503, 1.557, 21.565], [9.6, 8.952, 14.08], [1.549, 3.302, 23.522], [1.982, -0.204, 16.863], [2.918, -0.195, 22.048], [8.164, 3.307, 22.063], [9.609, -0.194, 23.582], [9.278, 1.559, 21.77], [0.254, 8.552, 23.155], [1.614, 8.451, 17.615], [8.166, -0.194, 22.06], [1.549, -0.197, 23.519], [7.494, 7.608, 15.138], [7.34, 8.392, 19.306], [1.5, 5.061, 21.569], [9.607, 6.803, 23.587], [6.751, 1.561, 21.576], [0.457, 5.366, 14.724], [9.558, 1.735, 16.38], [3.793, 1.375, 16.958], [10.065, 6.652, 15.825], [3.206, 3.913, 17.223], [8.027, 6.539, 19.944], [5.482, 0.234, 17.016], [10.232, -0.438, 16.187], [3.985, 3.054, 14.452], [0.692, 3.517, 11.996], [10.055, 1.349, 13.975], [3.876, 9.312, 16.805], [0.772, 4.982, 18.12], [9.458, 4.515, 13.659], [7.684, 2.148, 12.899], [0.274, -0.13, 19.615], [9.65, 5.664, 11.822], [4.876, 7.31, 14.894], [8.642, 4.175, 11.39], [9.403, 2.697, 12.669], [8.184, 4.994, 17.87], [9.126, 8.268, 15.88], [5.999, 2.396, 14.202], [5.676, 7.079, 19.382], [0.566, -0.362, 14.108], [6.346, 5.415, 16.07]]}, "notes_on_the_results": {"known_limit": "Where our DFT code holds a lanthanide's 4f shell in the core, it uses pslibrary's PAW files with an added f projector. That projector was set by agreement with VASP, so a repeat in VASP isn't wholly independent. "}, "run_times": ["melt and quench of 2 cells with the learned potential PET-MAD, 64 runs (170 atoms): 2,599 to 6,915 s each on 4 vCPUs (AMD EPYC, Intel Xeon).", "r²SCAN relaxation in our DFT code, 128 runs (170 atoms): 125 to 1,267 s each on 16 vCPUs (AMD EPYC, Intel Xeon).", "HSE06 single point in our DFT code, 4 runs (170 atoms): 543 to 1,200 s each on 16 vCPUs (AMD EPYC, Intel Xeon)."]}